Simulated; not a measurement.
{"formula": "CaZnGe2O6", "space_group": "C2/c", "property": "doping limits", "method": {"name": "r²SCAN supercells of the charged native defects, at one k-point, corrected for their size, and set against HSE06's band edges", "program": "VASP 6.6.1, with our DFT code for the band edges and the permittivity, and pydefect 0.10.1 for the correction", "known_error": "Where two crystals' limits differed by 0.75 eV or more, the one with the lower value had reached the higher measured carrier density in 26 of 26 p-type pairs, mostly against three oxides, and 36 of 47 n-type ones, and in wide gaps the limits can be too hopeful by 0.7 eV or more."}, "notes": ["The limits are from vacancies of Ca, Zn, Ge and O; interstitial Ca, Zn, Ge and O; the antisites O on Ca, O on Zn, O on Ge, Ca on O, Zn on O, Ge on O, Ge on Ca, Ge on Zn, Ca on Ge and Zn on Ge. Net charges are in brackets, with any spin. With its electrons paired, each is taken at its usual charges, or, if it has none, at growing charges of both signs, up to one that is too great for it, and beyond 4 only as far as its ions' full charges lead. Unpaired electrons are tried where one of those states has a level for them. A listed state needn't be the defect's stable one anywhere in the gap, and at a high charge may include carriers that the host traps beside it. The supercell has 80 atoms, and its images lie 10.2 Å apart. There, at one mean-value k-point, away from Γ, VASP relaxed 143 defect structures with PBEsol, and then, with r²SCAN, each defect's best at each charge that it held. A relaxation stops, often at its first step in the second functional, once it is predicted to gain under 4 meV more in the first or 8 meV in the second, and that gain is counted. One that runs out of steps may have up to 50 meV left. The size correction (after Kumagai and Oba) uses a static permittivity of 9.9 to 10.4 by axis.", "A limit is the Fermi level at which the first of these native defects costs nothing, and says nothing of whether a dopant dissolves or is shallow.", "The remaining notes are on the crystal's structure and ground state.", "The gap in r²SCAN is typically 20 to 30% too narrow, by our tests."], "caution": "Some of these results are doubtful; see the notes after them.", "structure": {"cell": {"a": 10.173, "b": 8.958, "c": 5.434, "beta": 105.26}, "sites": [["Ca", "4e", 0, 0.1956, 0.25], ["Zn", "4e", 0, 0.5916, 0.25], ["Ge", "8f", 0.2157, 0.0986, 0.7732], ["O", "8f", 0.1085, 0.4076, 0.1343], ["O", "8f", 0.1372, 0.2631, 0.6564], ["O", "8f", 0.1413, 0.0294, 0.0153]], "relaxed_in": "r²SCAN", "starting_structure": "a measured one from the Crystallography Open Database"}, "values": {"host_band_gap_eV": 4.5, "p_type_limit_above_valence_band_eV": 1.78, "n_type_limit_below_conduction_band_eV": 0.21, "growth_for_these_limits": "the best for each doping"}, "ground_state": {"method": "r²SCAN", "program": "our DFT code", "energy_above_hull_meV_per_atom": 10, "magnetic_order": "none"}, "notes_on_the_results": {"notes": ["Aligned by the mean electrostatic potential, HSE06's valence-band top lies 0.88 eV below r²SCAN's, and its conduction-band bottom 0.34 eV above r²SCAN's, whose gap is 3.28 eV with the supercell's settings. The chemical potentials are bounded by the crystal's competing phases, calculated in our DFT code with r²SCAN at 0 K, and by O₂ at 1000 K and 1 bar, with free energies from CODATA and the NIST-JANAF tables. Any lower form of its own formula is ignored. These energies put the crystal 10 meV per atom above its competing phases of other formulas, which is within the functional's error, so it is taken as level with them, which narrows the chemical potentials' range or fixes them.", "p-type limit: 1.78 eV, counted from the valence-band top into the gap. With the Fermi level there, Ge on Zn (2+) costs nothing. This is with chemical potentials, counted from the elements at 0 K, of −5.98 eV for Ca, −2.24 eV for Zn, −3.40 eV for Ge and −1.10 eV for O, in equilibrium with O₂ gas at 1000 K and 1 bar, solid CaGe₂O₅ from the Materials Project, solid CaGeO₃ from the Materials Project and solid Zn₂GeO₄ from Alexandria. The limit depends on how stable solid Zn₂GeO₄ really is, for which only a predicted structure was used.", "In that growth, with the Fermi level at the valence-band top, the formation energies, in the order in which the donors would pin it, are −3.57 eV for Ge on Zn (2+), −2.61 eV for the O vacancy (2+), −1.32 eV for Ge on Ca (2+), −2.53 eV for Ca on O (4+), −2.29 eV for Zn on O (4+), −1.01 eV for interstitial Zn (2+), −1.75 eV for Ge on O (4+), −0.52 eV for interstitial Ge (4+), −0.34 eV for Zn on O (3+, spin 1/2), 0.03 eV for Ca on O (3+, spin 1/2), 0.59 eV for Zn on O (2+), 0.73 eV for interstitial Ca (2+), 1.41 eV for interstitial Ge (3+, spin 1/2), 0.56 eV for Ge on Zn (+, spin 1/2), 0.56 eV for Ge on Ca (+, spin 1/2), 2.00 eV for Ge on O (3+, spin 1/2), 1.82 eV for Ca on O (2+), 2.91 eV for interstitial Ge (2+), 3.34 eV for Ge on O (2+), 6.34 eV for interstitial Ge (+, spin 1/2) and 6.35 eV for O on Zn (+, spin 1/2). For Ge on O (6+) there is only a rough estimate from PBEsol, by which it would pin the Fermi level later. Ge on Zn (2+) has 6 O at 1.89 to 1.96 Å, where Zn had 6 O at 2.07 to 2.17 Å.", "n-type limit: 0.21 eV, counted from the conduction-band bottom into the gap. With the Fermi level there, the Ca vacancy (2−) costs nothing. This is with chemical potentials, counted from the elements at 0 K, of −4.28 eV for Ca, −0.54 eV for Zn, 0.00 eV for Ge and −2.80 eV for O, in equilibrium with elemental Ge, solid CaGe₂O₅ from the Materials Project, solid CaGeO₃ from the Materials Project and solid Zn₂GeO₄ from Alexandria.", "In that growth, with the Fermi level at the conduction-band bottom, the formation energies, in the order in which the acceptors would pin it, are −0.43 eV for the Ca vacancy (2−), −0.36 eV for Zn on Ge (2−), 0.66 eV for O on Ca (4−), 0.41 eV for interstitial O (2−), 1.05 eV for the Ge vacancy (4−), 0.57 eV for the Zn vacancy (2−), 1.72 eV for O on Zn (4−), 1.44 eV for Ca on Ge (2−), 2.20 eV for O on Ca (3−, spin 1/2), 2.33 eV for the Ge vacancy (3−, spin 1/2), 3.08 eV for O on Zn (3−, spin 1/2), 5.13 eV for Zn on O (4−), 5.37 eV for O on Ge (4−), 5.44 eV for Ge on O (4−), 5.94 eV for Ca on O (4−), 3.16 eV for Ge on O (2−), 4.84 eV for Zn on O (3−, spin 1/2), 5.16 eV for Ge on O (3−, spin 1/2), 3.70 eV for Zn on O (2−), 1.95 eV for Zn on Ge (−, spin 1/2), 6.04 eV for O on Ge (3−, spin 1/2), 4.23 eV for O on Ca (2−), 2.42 eV for interstitial O (−, spin 1/2), 5.14 eV for O on Zn (2−), 6.11 eV for Ca on O (2−), 3.53 eV for the Ca vacancy (−, spin 1/2), 7.15 eV for O on Ge (2−), 3.81 eV for Ca on Ge (−, spin 1/2), 3.92 eV for Ge on O (−, spin 1/2), 4.06 eV for Zn on O (−, spin 1/2), 4.43 eV for the Zn vacancy (−, spin 1/2), 6.42 eV for Ca on O (−, spin 1/2), 6.93 eV for O on Ca (−, spin 1/2), 7.64 eV for O on Zn (−, spin 1/2) and 8.60 eV for O on Ge (−, spin 1/2). Where a defect costs more at a greater charge, by these energies it never takes that charge with the Fermi level in the gap. For O on Ge (6−) and a lower form of Ca on O (2−) there is only a rough estimate from PBEsol, by which each would pin the Fermi level later. Around the Ca vacancy (2−), its 8 nearest O (at first 2.36 to 2.67 Å away) move by 0.1 to 0.4 Å outwards.", "HSE06 often falls short in a gap this wide. DD-RSH-CAM, a hybrid whose exact exchange follows the crystal's screening in r²SCAN, puts the band edges 6.3 eV apart, by our DFT code and without spin–orbit coupling. In oxides that is often 0.5 eV or more too wide. With its edges in place of HSE06's, the same defects would give a p-type limit of 3.14 eV and an n-type limit of 0.70 eV. In our tests on four oxides and nitrides, published n-type limits lay within about 0.2 eV of DD-RSH-CAM's, and three p-type ones between the two hybrids'.", "O on Ca (2+), O on Ca (+), O on Zn (2+), O on Ge (2+) and O on Ge (+) are left out, since each doesn't hold that charge here, and takes electrons from the valence band or from distant atoms. Ca on O (3−) is left out, since it doesn't hold that charge here, and gives electrons to the conduction band or to distant atoms. Whether a defect holds a charge was tested only in PBEsol or r²SCAN, so a state that is left out might be held with the Fermi level between r²SCAN's band edge and HSE06's. The n-type limit lies beyond r²SCAN's own band edge, so such a state could pin the Fermi level sooner. A hole or an electron in a wide orbital that is made of a band's own states is taken to move with that band's edge from r²SCAN to HSE06. The formation energies above include that change, which is 0.88 eV for O on Zn (+, spin 1/2), 0.34 eV for Ge on Zn (+, spin 1/2), 0.88 eV for the Ca vacancy (−, spin 1/2) and 0.88 eV for the Zn vacancy (−, spin 1/2)."]}, "run_times": {"this_property": ["Our DFT code, r²SCAN single point (20 atoms, 45 k-points): 20 s on 4 vCPUs (Intel Xeon Platinum 8488C).", "Our DFT code, HSE06 single point with band energies (20 atoms, 30 k-points, bands at 1 k-point): 74 s on 16 vCPUs (Intel Xeon).", "Our DFT code, r²SCAN single point with band energies (20 atoms, 90 k-points, bands at 4 k-points): 11 s on 4 vCPUs (AMD EPYC).", "Our DFT code, r²SCAN DFPT Γ-point phonons, permittivity and Born charges with their ground state (20 atoms, 45 k-points, further k-points of its own for the field's response): 44 s on 16 vCPUs (AMD EPYC).", "pydefect, finite-size charge corrections, 199 runs: 2 to 3 s each on 4 vCPUs, summing to 8.1 min.", "Our DFT code, r²SCAN DFPT permittivity and Born charges with their ground state (20 atoms, 45 k-points, further k-points of its own for the field's response): 22 s on 16 vCPUs (AMD EPYC).", "Our DFT code, RPA@r²SCAN dielectric matrix at one q-point with its ground state (20 atoms, 2 k-points, 996 empty bands, 150 eV screening cutoff): 33 s on 16 vCPUs (Intel Xeon).", "Our DFT code, DD-RSH-CAM single point (20 atoms, 30 k-points): 37 s on 16 vCPUs (AMD EPYC).", "Our DFT code, DD-RSH-CAM's screened stand-in single point with band energies (20 atoms, 30 k-points, bands at 1 k-point): 95 s on 16 vCPUs (Intel Xeon).", "Its runs, timed or not, include those on the perfect crystal, and any on an element, but not those behind its hull of competing phases."]}}